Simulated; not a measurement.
{"formula": "In0.208La1.792O3", "space_group": "Ia-3", "property": "random alloy", "of": {"alloy": "(In1-xLax)2O3", "x": 0.896}, "method": {"name": "r²SCAN on a special quasirandom cell of 120 atoms, at 0 K and without the entropy of mixing; the gap is HSE06's without spin–orbit coupling, self-consistent on one k-point, plus what a dense mesh adds in the end members, and with degenerate band edges averaged", "program": "The DFT code, and icet 4.0 for the arrangement", "known_error": "In our tests on crystals other than halides to which it gave 4 to 6 eV, HSE06 missed 14 measured band gaps by 0.4 eV on average, nearly always too narrow, and 28 edges of absorption by as much, either way; in 15 alloys, mostly of tetrahedral semiconductors, its bowing was 0.2 eV off on average."}, "notes": ["In our tests two codes' mixing energies differed by up to 1.3 meV per atom, which here would be 0.03 eV in the interaction parameter.", "The distances are means over each shared site's 6 nearest atoms.", "In is spread evenly over 2 kinds of site, though real atoms may prefer one.", "The formation energy is relative to double hcp La, tetragonal In and O₂ molecules.", "Our list of phases has no other structure of this formula, so none was compared."], "values": {"band_gap_eV": 4.48, "band_gap_with_spin_orbit_eV": 4.47, "gap_type": "indirect", "valence_top_at": "H", "conduction_bottom_at": "Γ", "least_direct_gap_eV": 4.65, "bowing_at_this_x_eV": 2.27, "end_members_gaps_in_this_structure_eV": {"In2O3": 2.6, "La2O3": 4.92}, "mixing_energy_meV_per_atom": 32.3, "interaction_parameter_eV_per_shared_site": 0.866, "formation_energy_eV_per_atom": -3.457, "density_g_per_cm3": 5.97, "volume_Å3_per_atom": 17.84, "volume_above_vegards_law_percent": 0.2, "mean_nearest_neighbour_distances_Å": {"In–O": 2.31, "La–O": 2.44}}, "structure": {"cell": {"a": 11.26}, "sites": [[{"In": 0.104, "La": 0.896}, "8a", 0, 0, 0], [{"In": 0.104, "La": 0.896}, "24d", 0.2771, 0, 0.25], ["O", "48e", 0.1018, 0.1416, 0.6269]], "relaxed_in": "r²SCAN", "starting_structure": "one between the relaxed In2O3 and La2O3, both begun in the structure of In2O3, which is a measured one from the Crystallography Open Database"}, "ground_state": {"method": "r²SCAN", "program": "dft", "energy_above_hull_meV_per_atom": 41}, "notes_on_the_results": {"notes": ["The bowing is of the gap from H to Γ, which is 2.74 eV in In2O3 and 4.92 in La2O3.", "Among measured and predicted phases the hull is of La2O3 (P-3m1) and LaInO3 (Pnma), and lies 9 meV per atom below the end members in this structure, from which the mixing energy is taken.", "The structure is the supercell's average, in In2O3's symmetry, and the atoms lie up to 0.51 Å from its sites. A learned potential took the relaxation's first steps, and DFT finished it."]}, "run_times": {"this_property": ["The learned potential PET-MAD, first guess at the structure, which DFT may not use, 2 runs (40 atoms): 12 to 16 s each on 4 vCPUs (Intel Xeon).", "r²SCAN single point, 4 runs (40 atoms): from 15 s (24 k-points) to 81 s (2×2×2 k-mesh, spin-polarised) on 4 vCPUs, summing to 2.7 min.", "r²SCAN single point (40 atoms, 5×5×5 k-mesh): 3 s on one H100 GPU.", "r²SCAN single point, 2 runs (40 atoms): 10 s (4×4×4 k-mesh) and 31 s (3×3×3 k-mesh, spin-polarised) on 16 vCPUs.", "r²SCAN relaxation (40 atoms, 3×3×3 k-mesh, 6 steps): 6 s on one H100 GPU.", "r²SCAN relaxation, 4 runs: from 10 s (40 atoms, 2×2×2 k-mesh, 2 steps) to 13 min (120 atoms, 2×2×2 k-mesh, 7 steps) on 16 vCPUs (AMD EPYC), summing to 16 min.", "r²SCAN single point with band energies (40 atoms, 3×3×3 k-mesh, bands at 25 k-points): 3 s on one H100 GPU.", "r²SCAN single point with band energies, 3 runs (40 atoms): from 14 s (3×3×3 k-mesh, bands at 2 k-points) to 2.5 min (3 k-points, bands at 3 k-points) on 4 vCPUs (Intel Xeon), summing to 3.9 min.", "r²SCAN single point with band energies, 4 runs: from 11 s (40 atoms, 3×3×3 k-mesh, bands at 14 k-points) to 16 min (120 atoms, 1 k-point, bands at 14 k-points) on 16 vCPUs, summing to 17 min.", "The learned potential PET-MAD, relaxations of the shaken end members, with the choice of their supercell (120 atoms): 73 s on 4 vCPUs (Intel Xeon).", "HSE06 single point with band energies (40 atoms, 3×3×3 k-mesh, bands at 3 k-points): 6.0 min on 32 vCPUs (Intel Xeon).", "HSE06 single point with band energies, 3 runs (40 atoms, bands at 3 k-points): from 1.9 min to 5.2 min (both of those: 3 k-points) on 16 vCPUs (Intel Xeon), summing to 11 min.", "icet and the learned potential PET-MAD, search for a special quasirandom structure, and its relaxation to start DFT from (120 atoms): 52 s on 4 vCPUs (Intel Xeon).", "r²SCAN+SOC single point with band energies, 2 runs (40 atoms, 3 k-points, bands at 3 k-points): 5.1 to 34 min each on 4 vCPUs (Intel Xeon).", "HSE06 single point with unfolded bands, 2 runs (120 atoms, 1 k-point): 34 min (bands at 1 k-point) and 60 min (bands at 2 k-points) on 16 vCPUs.", "Together these used 43 vCPU-hours and 11 s of an H100.", "Its runs, timed or not, include those on its pure end members."]}}